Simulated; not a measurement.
{"formula": "La4AuAl12", "space_group": "Im-3m", "property": "Mössbauer parameters", "of": {"nucleus": "197Au"}, "method": {"name": "r²SCAN", "program": "dft", "known_error": "In our tests on ten salts, and no alloy, its splittings missed the measured ones by 0.4 mm/s on average, and by as much where they were small."}, "notes": ["The parameters are for atoms at rest. They are calculated with harder PAW data than usual. Velocities are for the γ ray of 77.3 keV.", "The line was fitted to shifts from −1.47 to +2.45 mm/s, so one outside that range may be further off.", "The values leave out spin–orbit coupling."], "values": {"sites": {"Au": {"isomer_shift_mm_per_s": null, "quadrupole_splitting_mm_per_s": 0}}}, "structure": {"cell": {"a": 8.962}, "sites": [["La", "8c", 0.25, 0.25, 0.25], ["Au", "2a", 0, 0, 0], ["Al", "12d", 0.25, 0, 0.5], ["Al", "12e", 0.3043, 0, 0]], "relaxed_in": "r²SCAN", "starting_structure": "a guess, made by putting other elements into a known structure and scaling its cell"}, "ground_state": {"method": "r²SCAN", "program": "dft", "energy_above_hull_meV_per_atom": 93, "magnetic_order": "none"}, "notes_on_the_results": {"notes": ["At Au the isomer shift comes out as +2.53 mm/s.", "By Löwdin's projections, Au's d orbitals hold 9.52 electrons. These counts move charge from anions to cations, so they compare only between sites with like neighbours, and to about 0.03 electron.", "The isomer shift is against a source in Pt, from the density at the nucleus by a straight line that is fitted to the measured shifts of 12 sites. It misses those by nearly a fifth of their range, so the shift isn't given as a value."]}, "run_times": {"this_property": ["r²SCAN single point with electric field gradients (17 atoms, 8×8×8 k-mesh, 800 eV cutoff): 39 s on 16 vCPUs (Intel Xeon).", "r²SCAN single point with electric field gradients (17 atoms, 7×7×7 k-mesh, 800 eV cutoff): 57 s on 4 vCPUs (AMD EPYC).", "r²SCAN single point (17 atoms, 7×7×7 k-mesh): 14 s on 4 vCPUs (AMD EPYC).", "Together these used 15 vCPU-minutes."]}}